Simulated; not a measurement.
{"film": "amorphous SiO₂ of ordinary density, built by bond switching", "gas": "Xe", "method": "Plane-wave PAW DFT in VASP 6.6.1, at Γ, in fixed periodic cells with one neutral molecule or atom of the gas. The learned potential PET-MAD-S 1.6, with D3, proposed the sites and paths, and chose the optimiser's steps. Any structure here was then relaxed on r²SCAN+rVV10's own forces, with a cutoff of 400 eV and VASP's standard PAW datasets for most non-metals. Those settings also gave the vibrations, and leave multiple bonds such as N₂'s about 1% too long. Energies are single points at those structures, with more accurate datasets and a cutoff of 600 eV, in r²SCAN+rVV10, rev-vdW-DF2, PBE0-D3(BJ) and r²SCAN. The last lacks long-range dispersion, and any of them may prefer another site or path than the first's. Spin is assumed to be absent. Energies have no zero-point or thermal term, unless they say so.", "cells": "The film is modelled by 5 periodic cells, with no surface, which were chosen from 12 for a low energy and a wide gap. Each was built from chosen groups, with no dangling bond, by Wooten, Winer and Weaire's bond switching on our own rough springs, at a chosen 2.2 g/cm³, so its chemistry is assumed, and a deposited film has more defects. The learned potential PET-MAD-S 1.6 then relaxed each, with or without a brief anneal, and kept whichever of 50 or more local disturbances lowered it, and r²SCAN+rVV10 relaxed it to zero stress. This case tried 5 of them, with their atoms relaxed again in VASP.", "check_against_measurements": "This case has no verdict of its own. r²SCAN+rVV10's medians, with zero-point energy, were compared with measurements by marks that were set beforehand. For He, Ne, H₂, O₂, Ar and N₂ in plain, melt-quenched amorphous SiO₂ they're 0.07 eV from silica glass's heats of solution on average, and five bind too strongly. That passes the mark of 0.1 eV, but is 64% of their mean size, so it shows little more than that they're small. SiO₂ of ordinary density that was built by bond switching does the same.", "known_errors": "These are in r²SCAN+rVV10, with percentages of the values' mean size. A case's cells scatter by 0.12 eV (33%) on average, as a standard deviation, so a median of five is itself rough. In cells of 22 films, nearly all of light elements, eight k-points, relaxing at the final settings, or single points in a second code (our DFT code) each moved the value by at most 0.006 eV (under 2%) on average, as did eight copies of the cell with one molecule, in the learned potential. A harder search from another seed found a site more than 0.05 eV lower in 1 of 30 cells, by 0.38 eV (57% of that one).", "film_alone": {"atoms_in_a_cell": {"Si": 36, "O": 72}, "density_g_per_cm3": 2.24, "median_gap_at_Γ_eV": {"r²SCAN+rVV10": 6.28, "rev-vdW-DF2": 5.5, "PBE0-D3(BJ)": 8.31, "r²SCAN": 6.41}}, "definitions": "A cell's energy of solution is that of moving one molecule or atom from the vacuum to the lowest site found in that cell, and is negative where it binds. The gas has to stay whole, with no new covalent bond, though it may bind to a metal's ion, and H₂O, NH₃, HF and H₂ to any cation. The potential relaxed it from dozens of starts in each cell, and r²SCAN+rVV10 from the lowest few of those. A real film also has rare sites that cells so small lack, which could hold the first of a gas more tightly. The gas's vibrations are harmonic, with the film held. One whose force constant is negative or under 0.05 eV/Å² is listed as soft, and is raised to that wherever it's used. The film's strain energy is that of its atoms as they stand, with the gas taken away, minus the relaxed film's. Two of the film's atoms count as bonded up to 0.33 Å beyond their covalent radii's sum, but not a metal to a metal, Si or Ge, nor two cations that only share an edge. A bond is listed as broken or made only if their distance also changes by more than 0.5 Å.", "cells_with_a_value": 5, "median_energy_of_solution_eV": {"r²SCAN+rVV10": -0.27, "rev-vdW-DF2": -0.21, "PBE0-D3(BJ)": -0.3, "r²SCAN": 0.08}, "methods_with_dispersion_agree": {"on_the_sign": true, "spread_eV": 0.09, "as_a_percent_of_r²SCAN+rVV10's": 33}, "r²SCAN+rVV10's_median_with_the_gas's_zero-point_energy_eV": -0.26, "by_cell": {"cell 1": {"energy_above_the_free_gas_eV": {"r²SCAN+rVV10": -0.27, "rev-vdW-DF2": -0.21, "PBE0-D3(BJ)": -0.3, "r²SCAN": 0.08}, "r²SCAN+rVV10": {"zero-point_energy_above_the_free_gas's_eV": 0.01, "gas's_wavenumbers_per_cm": [20, 40, 70], "nearest_contacts_Å": "Xe···O 3.27, Xe···O 3.38, Xe···O 3.39, Xe···O 3.46, Xe···O 3.57, Xe···O 3.59", "gas's_Bader_charge": 0.04, "from_its_centre_to_the_untouched_film's_nearest_atom_Å": 3.2, "film's_largest_move_Å": "O 0.09", "film's_strain_energy_eV": 0.02, "film's_bonds_changed": "none", "film's_atoms_within_4_Å_of_that_centre": "O 1.89 -1.91 1.87; O -2.69 1.99 -0.43; O -1.33 1.73 -2.60; O 0.81 -2.69 -2.02; O 2.53 2.29 1.05; O -0.34 -1.38 3.30; O 0.25 2.92 2.19; O -2.43 -0.75 -2.64; Si -2.04 2.83 -1.67; O 2.97 -2.55 -0.39; Si 1.78 2.49 2.50"}}, "cell 2": {"energy_above_the_free_gas_eV": {"r²SCAN+rVV10": -0.35, "rev-vdW-DF2": -0.3, "PBE0-D3(BJ)": -0.38, "r²SCAN": 0.0}, "r²SCAN+rVV10": {"zero-point_energy_above_the_free_gas's_eV": 0.01, "gas's_wavenumbers_per_cm": [30, 30, 60], "nearest_contacts_Å": "Xe···O 3.28, Xe···O 3.39, Xe···O 3.54, Xe···O 3.72, Xe···O 3.73, Xe···O 3.73", "gas's_Bader_charge": 0.04, "from_its_centre_to_the_untouched_film's_nearest_atom_Å": 3.22, "film's_largest_move_Å": "O 0.07", "film's_strain_energy_eV": 0.01, "film's_bonds_changed": "none", "film's_atoms_within_4_Å_of_that_centre": "O -2.77 1.53 0.86; O 2.34 -2.12 -1.23; O -0.37 -1.90 2.96; O 2.67 2.58 -0.25; O -1.10 -2.86 -2.13; O 3.35 0.35 -1.61; O 3.13 1.09 1.79; O 1.55 -0.09 3.48; O -0.13 -1.01 -3.72; O 1.76 2.07 -2.77; Si 2.99 1.93 -1.70"}}, "cell 3": {"energy_above_the_free_gas_eV": {"r²SCAN+rVV10": 0.04, "rev-vdW-DF2": 0.13, "PBE0-D3(BJ)": 0.02, "r²SCAN": 0.41}, "r²SCAN+rVV10": {"zero-point_energy_above_the_free_gas's_eV": 0.01, "gas's_wavenumbers_per_cm": [40, 50, 100], "nearest_contacts_Å": "Xe···O 3.04, Xe···O 3.27, Xe···O 3.29, Xe···O 3.33, Xe···O 3.46, Xe···O 3.48", "gas's_Bader_charge": 0.05, "from_its_centre_to_the_untouched_film's_nearest_atom_Å": 2.8, "film's_largest_move_Å": "O 0.27", "film's_strain_energy_eV": 0.12, "film's_bonds_changed": "none", "film's_atoms_within_4_Å_of_that_centre": "O -2.04 1.22 1.90; O 3.13 -0.92 -0.21; O 0.51 -1.16 -3.04; O 2.56 1.34 -1.64; O -2.99 -1.22 1.24; O 1.76 -2.91 0.74; O -0.96 1.09 -3.19; Si 3.46 0.61 -0.48; O -0.93 -3.46 0.23; Si -3.32 0.35 1.38; O -2.22 2.62 -1.45; O 3.30 1.52 0.86; Si 0.64 -3.74 -0.08; O 0.80 -3.36 -1.64; O -3.76 1.01 -0.02; Si 0.05 0.10 -3.94; O -0.82 0.00 3.86; Si -1.49 1.38 3.41"}}, "cell 4": {"energy_above_the_free_gas_eV": {"r²SCAN+rVV10": -0.39, "rev-vdW-DF2": -0.38, "PBE0-D3(BJ)": -0.45, "r²SCAN": -0.12}, "r²SCAN+rVV10": {"zero-point_energy_above_the_free_gas's_eV": 0.0, "gas's_wavenumbers_per_cm": [10, 20, 30], "nearest_contacts_Å": "Xe···O 3.69, Xe···O 3.72, Xe···O 3.77, Xe···O 3.96, Xe···O 4.01, Xe···O 4.01", "gas's_Bader_charge": 0.03, "from_its_centre_to_the_untouched_film's_nearest_atom_Å": 3.67, "film's_largest_move_Å": "O 0.04", "film's_strain_energy_eV": 0.0, "film's_bonds_changed": "none", "film's_atoms_within_4_Å_of_that_centre": "O 0.97 -1.74 -3.11; O -2.77 2.47 -0.33; O 2.45 -1.10 2.66; O 1.68 3.55 -0.48"}}, "cell 5": {"energy_above_the_free_gas_eV": {"r²SCAN+rVV10": -0.25, "rev-vdW-DF2": -0.16, "PBE0-D3(BJ)": -0.26, "r²SCAN": 0.11}, "r²SCAN+rVV10": {"zero-point_energy_above_the_free_gas's_eV": 0.01, "gas's_wavenumbers_per_cm": [40, 40, 80], "nearest_contacts_Å": "Xe···O 3.30, Xe···O 3.32, Xe···O 3.47, Xe···O 3.47, Xe···O 3.52, Xe···O 3.56", "gas's_Bader_charge": 0.04, "from_its_centre_to_the_untouched_film's_nearest_atom_Å": 3.22, "film's_largest_move_Å": "O 0.11", "film's_strain_energy_eV": 0.03, "film's_bonds_changed": "none", "film's_atoms_within_4_Å_of_that_centre": "O -1.65 -2.86 0.10; O 0.74 3.10 0.94; O 3.34 -0.62 0.72; O -0.44 -2.15 -2.69; O 2.43 1.43 2.12; O -3.45 -0.89 -0.07; O -2.52 -0.50 -2.48; O 2.91 2.10 -0.32; Si 2.29 2.65 1.05; O -0.24 0.34 -3.65; Si -1.23 -0.91 -3.37; O -1.46 0.06 3.41; Si -3.04 -2.29 0.66"}}}, "run_times": ["r²SCAN+rVV10 relaxation and vibrations of the free gas, in VASP (1 atoms): 48 s on 16 vCPUs (AMD EPYC).", "single points in r²SCAN+rVV10, then rev-vdW-DF2, then r²SCAN, then PBE0-D3(BJ), in VASP, 16 runs (1 to 109 atoms): 169 to 1,913 s each on 16 vCPUs (AMD EPYC, Intel Xeon).", "r²SCAN+rVV10 relaxation of the film alone, in VASP, 10 runs (108 atoms): 242 to 533 s each on 16 vCPUs (AMD EPYC, Intel Xeon).", "the search for sites and paths with the learned potential PET-MAD-S 1.6, 5 runs (109 atoms): 1,214 to 2,740 s each on 16 vCPUs (AMD EPYC, Intel Xeon).", "r²SCAN+rVV10 relaxation of the gas at a site, in VASP, 13 runs (109 atoms): 164 to 697 s each on 16 vCPUs (AMD EPYC, Intel Xeon).", "r²SCAN+rVV10 search for the saddle at a top, in VASP, 5 runs (109 atoms): 347 to 470 s each on 16 vCPUs (AMD EPYC, Intel Xeon).", "r²SCAN+rVV10 relaxations from both sides of the highest top, in VASP, 5 runs (109 atoms): 1,120 to 1,966 s each on 16 vCPUs (AMD EPYC, Intel Xeon).", "single points in r²SCAN+rVV10, in VASP, 10 runs (108 atoms): 237 to 578 s each on 16 vCPUs (AMD EPYC, Intel Xeon).", "r²SCAN+rVV10 vibrations of the gas in the held film, in VASP, 10 runs (109 atoms): 394 to 667 s each on 16 vCPUs (AMD EPYC, Intel Xeon)."]}